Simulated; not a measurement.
{"formula": "NaAlSiS4", "space_group": "Cmcm", "property": "orbital make-up of the electronic states", "method": {"name": "r²SCAN, with Löwdin's projections of the states", "program": "our DFT code", "known_error": "In our tests on 61 crystals, our DFT code and VASP agreed within 0.05 eV on a centre and 1 point on a share nine times in ten, but another choice of orbitals often changes a share by 10 to 60% of itself, and typically moves a centre by 0.1 eV, or by 0.3 for an early metal's d and 0.7 for a metal's p."}, "notes": ["Our DFT code projects the states on free atoms' orbitals, made orthogonal by Löwdin's method, and our own script averages over energy, so counts and shares are approximate.", "A shell's centre is the mean energy of the middle 80% of its filled states, over all its element's atoms, and its marks are the means around their 10% and 90% points. Its count includes its share of the bonds, so a formally empty shell has one too.", "Energies are from the valence-band top, and states are counted down to −17 eV. A shell may have gaps between its marks, so its centre is a mean and needn't be a level. Weight in a distant band can pull a mark far out, and the centre too.", "The shares of the highest filled and the lowest empty state are means over any states that are degenerate with them. Those within 0.3 eV can differ, since a flatter band nearby can outweigh that state.", "The remaining notes are on the crystal's structure and ground state.", "The gap in r²SCAN is typically 20 to 30% too narrow, by our tests."], "caution": "Some of these results are doubtful; see the notes after them.", "structure": {"cell": {"a": 7.752, "b": 11.313, "c": 7.083}, "sites": [["Na", "4a", 0, 0, 0], ["Al", "4c", 0, 0.3714, 0.25], ["Si", "4c", 0, 0.6322, 0.25], ["S", "8f", 0, 0.2538, 0.5099], ["S", "8g", 0.2104, 0.51, 0.25]], "relaxed_in": "r²SCAN", "starting_structure": "a calculated one from the Alexandria database"}, "values": {"filled_shells": {"Al 3p": {"electrons_per_atom": 1.6, "centre_eV": null, "lower_mark_eV": null, "upper_mark_eV": -2.1}, "Si 3p": {"electrons_per_atom": 2.1, "centre_eV": null, "lower_mark_eV": null, "upper_mark_eV": -3.2}, "S 3p": {"electrons_per_atom": 4.8, "centre_eV": -2.56, "lower_mark_eV": -5.4, "upper_mark_eV": -0.7}}, "shares_within_0.3_eV_of_the_valence_band_top_percent": {"S 3p": 98, "the rest": 1}, "shares_within_0.3_eV_of_the_conduction_band_bottom_percent": {"Al 3p": 20, "S 3p": 13, "Si 3p": 12, "the rest": 55}, "shares_of_the_highest_filled_state_percent": {"S 3p": 99, "the rest": 1}, "shares_of_the_lowest_empty_state_percent": {"Al 3p": 17, "Si 3p": 14, "S 3p": 7, "the rest": 62}}, "ground_state": {"method": "r²SCAN", "program": "our DFT code", "energy_above_hull_meV_per_atom": 44, "magnetic_order": "none"}, "notes_on_the_results": {"notes": ["Part of Al 3p lies far down, among the s bands, which pull its lower mark down to −13.5 eV, and can pull its centre too, which comes out at −6.54 eV, so neither is given as a value.", "Part of Si 3p lies far down, among the s bands, which pull its lower mark down to −12.9 eV, and can pull its centre too, which comes out at −6.83 eV, so neither is given as a value.", "The rest of the states lies in shells that aren't named, such as most elements' outer s, or in no orbital, as between the atoms. At the conduction-band bottom it is so large that the named shells are a poor description. Most metals' empty p shells aren't projected on, so their neighbours' counts and shares take in part of that weight.", "The remaining notes are on the crystal's structure and ground state.", "The crystal lies 44 meV per atom above another structure of this formula, one from our own calculations in space group P4/nbm."]}, "run_times": {"this_property": ["Our DFT code, r²SCAN single point with density of states (14 atoms, 4×4×4 k-mesh, 648-point k-mesh for the density of states): 25 s on 16 vCPUs (Intel Xeon)."]}}